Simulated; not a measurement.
{"formula": "Li2PbHgBr6", "space_group": "R3", "property": "relaxed structure and formation energy", "method": {"name": "r²SCAN+rVV10", "program": "dft"}, "notes": ["A learned potential took the relaxation's first steps, and DFT finished it. No distortion of lower symmetry was looked for, except any that an order of spins or orbitals brings, so the crystal may be unstable against one.", "The values with spin–orbit coupling rest on a further run, with no atom moved. All the others leave it out. In our tests on four compounds of Pb, formation energies lay 0.12 eV per atom below measured enthalpies on average without the coupling, and 0.03 below with it.", "The hull is built from a list of measured and predicted phases of these elements, in the same method. Most of those were relaxed by a learned potential and then loosely by DFT, which in a few left the potential's cell as it was.", "Without spin–orbit coupling, which lowers free atoms of Tl, Pb, Bi and Po, the cohesive energy is too high.", "A label such as Li1 counts that element's sites, in the structure's order.", "The formation energy is relative to bcc Li, fcc Pb, solid Hg and solid Br₂.", "Our list of phases has no other structure of this formula, so none was compared.", "Without spin–orbit coupling, the gap in r²SCAN+rVV10 of a halide of Tl or Pb is typically about 10% too narrow.", "With spin–orbit coupling a gap in r²SCAN+rVV10 is usually too narrow, so it needn't be nearer the real one than the gap without."], "structure": {"cell": {"a": 7.055, "c": 19.093}, "sites": [["Li", "3a", 0, 0, 0], ["Li", "3a", 0, 0, 0.4954], ["Pb", "3a", 0, 0, 0.6957], ["Hg", "3a", 0, 0, 0.1969], ["Br", "9b", 0.0005, 0.3577, 0.2531], ["Br", "9b", 0.0103, 0.6209, 0.7577]], "relaxed_in": "r²SCAN+rVV10", "before_relaxation": {"source": "a calculated one from the Alexandria database", "space_group": "R3", "cell": {"a": 7.171, "c": 19.549}, "sites": [["Li", "3a", 0, 0, 0], ["Li", "3a", 0, 0, 0.4937], ["Pb", "3a", 0, 0, 0.6925], ["Hg", "3a", 0, 0, 0.1943], ["Br", "9b", 0.0038, 0.3576, 0.2525], ["Br", "9b", 0.0126, 0.6258, 0.7568]]}}, "values": {"formation_energy_eV_per_atom": -1.131, "energy_above_hull_meV_per_atom": 43, "cohesive_energy_eV_per_atom": 2.73, "band_gap_eV": 2.36, "gap_is_direct": false, "least_direct_gap_eV": 2.49, "density_g_per_cm3": 5.46, "volume_Å3_per_atom": 27.43, "magnetic_order": "none", "formation_energy_with_spin_orbit_eV_per_atom": -1.098, "band_gap_with_spin_orbit_eV": 2.23, "least_direct_gap_with_spin_orbit_eV": 2.31, "dimensions_of_bonding": 3, "is_polar": true, "nearest_neighbours_Å": {"Li–Br": 2.63, "Hg–Br": 2.74, "Pb–Br": 2.96}, "neighbours": {"Li1": "6 Br (3 at 2.74 and 3 at 2.75 Å) [LiBr₆ octahedron, angles 84 to 94°]", "Li2": "6 Br (3 at 2.63 and 3 at 2.86 Å) [LiBr₆ octahedron, angles 86 to 96°]", "Pb": "6 Br (3 at 2.96 and 3 at 3.08 Å) [PbBr₆ octahedron, angles 79 to 105°]", "Hg": "6 Br (3 at 2.74 and 3 at 2.94 Å) [HgBr₆ octahedron, angles 78 to 106°]", "Br1": "1 Hg at 2.74 Å, 2 Li at 2.74 and 2.86 Å and 1 Pb at 3.08 Å", "Br2": "2 Li at 2.63 and 2.75 Å, 1 Hg at 2.94 Å and 1 Pb at 2.96 Å"}, "shortest_distances_of_other_pairs_Å": {"Li–Hg": 3.76, "Li–Pb": 3.82}, "lowest_mixture_of_other_formulas": [{"formula": "LiBr", "space_group": "Fm-3m", "share_of_atoms": 0.4, "formation_energy_eV_per_atom": -1.736, "structure_is_from": "the Materials Project"}, {"formula": "HgBr2", "space_group": "Cmc2_1", "share_of_atoms": 0.3, "formation_energy_eV_per_atom": -0.542, "structure_is_from": "the Materials Project"}, {"formula": "PbBr2", "space_group": "Pnma", "share_of_atoms": 0.3, "formation_energy_eV_per_atom": -1.055, "structure_is_from": "the Materials Project"}], "energy_above_that_mixture_meV_per_atom": 43}, "notes_on_the_results": {"notes": ["Through its 6 Br, Li1 shares a face with 1 Hg, edges with 3 Pb, and corners with 6 Li (Li–Br–Li 138 to 144°) and 3 Hg. Through its 6 Br, Li2 shares a face with 1 Pb, edges with 3 Hg, and corners with 6 Li (Li–Br–Li 138 to 144°) and 3 Pb. Through its 6 Br, Pb shares a face with 1 Li, edges with 3 Li, and corners with 3 Li and 6 Hg. Through its 6 Br, Hg shares a face with 1 Li, edges with 3 Li, and corners with 3 Li and 6 Pb.", "No moments survive from a start with parallel spins.", "The band gap is indirect, from a point near k = (0.3, −0.2, 0.61) to the zone-boundary point k = (0.5, 0, 0.5). The least direct gap lies at a point near k = (0.33, −0.15, 0.39). Here k is in the reciprocal axes of the conventional cell."], "on_the_method": {"known_error": "On compounds with a large volume per atom in our tests, it missed measured formation enthalpies by 0.06 eV per atom and volumes by 1.7% on average. Its competing phases and elements may have used any of our builds. Put on one zero, their energies agreed within 0.13 meV per atom in nine of ten, but about one magnetic run in fifty ended in another state."}}, "run_times": {"relaxation_and_ground_state": ["The learned potential PET-MAD, first guess at the structure, which DFT may not use (10 atoms): 10 s on 4 vCPUs (AMD EPYC).", "r²SCAN+rVV10 single point, 3 runs (10 atoms): from 10 s (25 k-points) to 25 s (162 k-points) on 4 vCPUs (Intel Xeon), summing to 55 s.", "r²SCAN+rVV10 relaxation (10 atoms, 50 k-points, 5 steps): 12 s on 16 vCPUs (Intel Xeon).", "r²SCAN+rVV10 single point with band energies, 3 runs (10 atoms, 50 k-points): from 17 s (bands at 15 k-points) to 38 s (bands at 42 k-points) on 4 vCPUs (Intel Xeon), summing to 81 s.", "r²SCAN+rVV10+SOC single point with band energies, 2 runs (10 atoms, 25 k-points): 11 s (with a search for the band edges over many further k-points) and 14 s (bands at 11 k-points) on 16 vCPUs (Intel Xeon).", "Together these used 20 vCPU-minutes."]}}